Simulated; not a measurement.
{"material": "amorphous SiO₂/largely crystalline HfO₂ with an oxide layer of 75% Mg and 25% La", "family": "dipole layers between amorphous silica and largely crystalline hafnia", "design": {"dopant": "La", "codopant": "Mg", "share": 75}, "added_cations_1e14_per_cm2": {"La": 1.81, "Mg": 5.44}, "method": "Learned potentials made this structure. NEP89 quenched the two films, and PET-MAD relaxed them, and then, with every mass set to 25 u, melted the middle of the stack at 5000 K, held it at 3200 K for 4.5 ps, cooled it to 1400 K in 9 ps and then to 100 K, and relaxed it. r²SCAN at 500 eV (PAW, Γ point, dipole correction) then relaxed it for up to 12 steps, towards 0.12 eV/Å. Atoms tagged 0 stayed where the potentials put them, and those tagged 2 moved as one body. The undoped stacks' and crystalline oxides' values were calculated beforehand in the DFT code, with the same PAW files. A threshold shift is the vacuum step of a blank, which is the same stack with a layer of HfO₂, less this stack's.", "check_against_measurements": "This method missed its check: for six elements, differences between mean shifts were 0.32 V off, where 0.25 was allowed and predicting no change gives 0.44. That supports a large change's direction, and not its size. The other quantities are unchecked.", "limits": "There is no silicon channel, gate metal or fixed charge, and the layer was put at the interface by hand. The potentials have no explicit long-range electrostatics. PET-MAD's energies favour large dipoles more than r²SCAN's do, so it probably exaggerates differences between layers. The slab's free faces can set its gap. The melt's height is fixed by an assumed volume for each oxide, which the added thickness mostly repeats.", "note": "This is one small glass. Its step scatters from glass to glass by 0.6 to 1.2 V, depending on the layer, so only the mean of many is a prediction. A state's shares are as the DFT code divides it among the atoms, and another division would give other shares.", "zero_of_the_shifts": "The blank only adds HfO₂ to HfO₂, which should shift nothing, yet its vacuum step lies 0.26 ± 0.05 V from that of the stack with no layer, for an unknown cause. So the zero of these shifts is unsure by about that much, and those from the blank were mostly more negative than the measured ones.", "threshold_shift_of_all_cells_V": {"mean": -0.414, "standard_error": 0.083, "cells": 127, "mean_from_the_stack_with_no_layer": -0.152}, "r2SCAN": {"vacuum_step_hafnia_less_silica_eV": -2.337, "slab_gap_eV": 3.124, "highest_filled_state_shares": {"O": 0.94, "Si": 0.06, "Hf": 0.0, "La": 0.0, "Mg": 0.0}, "lowest_empty_state_shares": {"O": 0.4, "Si": 0.0, "Hf": 0.6, "La": 0.0, "Mg": 0.0}, "threshold_shift_V": 1.047, "largest_force_left_eV_per_angstrom": 0.088, "dopants": {"La": {"effective_coordination_number": 4.93, "oxygen_bond_angstrom": 2.422, "share_of_its_oxygens_on_Si": 0.8, "share_of_its_oxygens_on_Hf": 0.3}, "Mg": {"effective_coordination_number": 3.99, "oxygen_bond_angstrom": 1.99, "share_of_its_oxygens_on_Si": 0.58, "share_of_its_oxygens_on_Hf": 0.53}}, "Si_O_Si_bridges": 40, "oxygens_on_one_Si": 15, "O_O_bonds": 0}, "structure_from_the_learned_potentials": {"cell_angstrom": [10.5, 10.5, 29.0], "elements": "O Si O Si O O O Si Si Si Si O O O O O O O Si O O O O O O O O Si Si O O O Si Si Si Si O O O O O Si O Si Si O O Si O O O Si Si Si O O Si O O O O O O O O O O Si Si O O Si O O O Hf Hf O O O O Hf Hf O O Hf O O O Hf Hf O Hf O O O O O O Hf Hf Hf O Hf Hf O O O O O O O O O Hf Hf Hf O O O O Hf Hf O O O Hf O O Hf O Hf Hf O Hf O O O O Hf O O O O O O La O Mg O O Mg O Mg Mg Mg O O La O Mg", "tags": "00011100100010000111001100100010110000110000111000011111110011111011111012211122112222122111112111222211121111111112222122222211112121212212222211111111111111111", "positions_angstrom": [[5.39, 8.342, 6.113], [2.246, 3.444, 6.197], [2.34, 6.485, 8.181], [2.122, 0.411, 10.7], [8.633, 3.762, 11.151], [5.376, 10.441, 12.759], [1.194, 2.421, 5.48], [0.856, 8.887, 6.696], [7.314, 4.252, 10.282], [4.861, 2.137, 6.812], [2.404, 6.354, 6.552], [0.125, 1.775, 7.805], [8.846, 9.707, 10.971], [1.341, 10.381, 6.258], [5.27, 7.155, 8.429], [6.27, 3.005, 6.824], [5.158, 4.375, 8.672], [3.724, 3.345, 10.668], [1.396, 2.097, 13.05], [3.369, 8.761, 12.643], [3.773, 2.955, 5.905], [7.704, 4.504, 8.708], [5.374, 8.505, 14.656], [2.05, 6.948, 10.624], [3.962, 6.274, 6.184], [1.108, 8.76, 8.293], [1.542, 9.452, 10.52], [6.443, 4.4, 7.676], [5.823, 9.786, 6.727], [7.312, 9.922, 6.138], [8.482, 0.93, 12.97], [1.628, 7.661, 5.957], [1.625, 6.163, 11.979], [4.792, 4.746, 15.938], [0.986, 2.712, 8.785], [5.941, 8.342, 9.284], [6.418, 5.698, 6.684], [5.719, 9.681, 8.356], [1.662, 1.684, 9.839], [1.63, 0.66, 12.286], [4.353, 1.982, 8.363], [0.433, 1.247, 6.301], [5.031, 0.62, 6.254], [8.786, 10.09, 6.691], [8.756, 9.898, 12.596], [5.265, 8.564, 10.769], [3.755, 0.278, 10.784], [1.553, 7.498, 9.195], [9.752, 8.802, 6.428], [9.444, 0.815, 5.839], [1.853, 4.984, 5.862], [3.752, 3.852, 12.23], [10.238, 3.989, 11.045], [4.403, 9.612, 11.726], [0.775, 1.907, 14.467], [2.881, 2.8, 13.1], [6.165, 9.785, 14.048], [6.3, 2.908, 10.33], [0.121, 3.906, 9.432], [8.699, 10.322, 8.306], [7.532, 8.119, 9.402], [6.791, 5.553, 11.041], [4.641, 6.004, 14.881], [10.102, 7.72, 9.616], [0.45, 2.924, 11.999], [2.088, 3.343, 7.796], [0.217, 5.416, 11.674], [8.961, 8.933, 9.525], [4.834, 3.043, 9.54], [5.526, 3.419, 15.414], [5.238, 4.068, 12.768], [5.295, 6.881, 6.827], [5.898, 0.45, 19.861], [7.846, 0.524, 23.516], [7.518, 9.274, 21.703], [5.358, 5.712, 19.295], [7.794, 1.149, 16.914], [0.723, 7.643, 19.764], [10.287, 0.529, 23.465], [4.989, 9.28, 21.507], [7.697, 4.857, 14.218], [2.364, 3.936, 18.217], [1.155, 4.024, 21.992], [2.595, 4.023, 23.518], [5.036, 7.529, 23.465], [8.992, 5.774, 23.092], [3.3, 2.019, 18.725], [7.846, 4.024, 23.52], [2.268, 2.274, 21.704], [10.148, 2.384, 19.367], [8.005, 8.194, 17.16], [3.949, 7.17, 18.885], [8.556, 5.082, 16.063], [8.934, 1.016, 18.593], [2.596, 0.523, 23.518], [9.162, 4.01, 18.863], [8.496, 9.892, 16.358], [0.876, 0.638, 19.838], [7.518, 2.275, 21.705], [3.74, 5.773, 23.093], [3.741, 9.272, 23.092], [6.405, 4.026, 21.993], [2.938, 7.744, 16.205], [10.2, 5.686, 19.255], [10.247, 9.452, 19.398], [2.268, 9.274, 21.703], [3.356, 4.284, 16.547], [6.266, 7.448, 19.927], [0.913, 2.414, 17.65], [1.01, 4.008, 19.878], [3.916, 4.318, 19.351], [6.348, 3.974, 19.85], [6.003, 1.784, 17.6], [3.341, 9.589, 18.667], [5.174, 2.341, 19.366], [1.155, 0.524, 21.992], [8.992, 2.275, 23.093], [10.287, 4.029, 23.462], [10.241, 2.281, 21.508], [8.548, 2.756, 16.028], [7.846, 7.524, 23.517], [1.156, 7.524, 21.99], [8.991, 9.274, 23.092], [2.596, 7.523, 23.516], [10.24, 9.283, 21.506], [10.239, 5.783, 21.506], [5.178, 9.087, 19.312], [3.194, 0.742, 16.196], [8.534, 8.76, 18.964], [2.233, 7.74, 18.016], [2.268, 5.773, 21.703], [2.222, 0.57, 17.772], [6.405, 7.524, 21.992], [6.062, 8.613, 17.504], [6.405, 0.524, 21.991], [5.658, 5.562, 17.178], [7.518, 5.773, 21.706], [10.287, 7.529, 23.463], [0.903, 9.37, 17.722], [3.741, 2.273, 23.094], [4.99, 2.28, 21.509], [5.036, 4.028, 23.465], [5.037, 0.526, 23.464], [4.989, 5.783, 21.508], [8.504, 7.095, 15.431], [1.363, 5.802, 18.066], [6.356, 6.322, 13.081], [6.362, 0.6, 15.053], [0.082, 2.911, 15.835], [7.467, 9.058, 13.302], [1.375, 7.133, 13.291], [4.92, 7.513, 16.335], [10.345, 4.84, 15.651], [3.276, 7.583, 14.247], [4.832, 1.659, 15.938], [10.065, 7.429, 14.253], [10.032, 9.094, 13.24], [8.873, 6.349, 17.848], [7.134, 2.667, 13.512], [2.931, 5.277, 12.33], [1.332, 9.093, 12.427]]}, "structure_after_r2SCAN": {"cell_angstrom": [10.5, 10.5, 29.0], "elements": "O Si O Si O O O Si Si Si Si O O O O O O O Si O O O O O O O O Si Si O O O Si Si Si Si O O O O O Si O Si Si O O Si O O O Si Si Si O O Si O O O O O O O O O O Si Si O O Si O O O Hf Hf O O O O Hf Hf O O Hf O O O Hf Hf O Hf O O O O O O Hf Hf Hf O Hf Hf O O O O O O O O O Hf Hf Hf O O O O Hf Hf O O O Hf O O Hf O Hf Hf O Hf O O O O Hf O O O O O O La O Mg O O Mg O Mg Mg Mg O O La O Mg", "tags": "00011100100010000111001100100010110000110000111000011111110011111011111012211122112222122111112111222211121111111112222122222211112121212212222211111111111111111", "positions_angstrom": [[5.39, 8.342, 6.113], [2.246, 3.444, 6.197], [2.34, 6.485, 8.181], [2.242, 0.224, 10.481], [8.578, 3.478, 11.064], [5.423, 10.307, 12.712], [1.194, 2.421, 5.48], [0.856, 8.887, 6.696], [7.31, 4.161, 10.253], [4.861, 2.137, 6.812], [2.404, 6.354, 6.552], [0.125, 1.775, 7.805], [8.943, 9.851, 10.861], [1.341, 10.381, 6.258], [5.27, 7.155, 8.429], [6.27, 3.005, 6.824], [5.158, 4.375, 8.672], [3.591, 3.392, 10.551], [1.422, 1.817, 12.838], [3.401, 8.603, 12.635], [3.773, 2.955, 5.905], [7.704, 4.504, 8.708], [5.661, 8.27, 14.488], [1.826, 6.655, 10.571], [3.962, 6.274, 6.184], [1.108, 8.76, 8.293], [1.971, 9.123, 10.34], [6.443, 4.4, 7.676], [5.823, 9.786, 6.727], [7.312, 9.922, 6.138], [8.544, 0.916, 12.942], [1.628, 7.661, 5.957], [1.39, 5.962, 11.94], [4.78, 4.548, 15.635], [0.986, 2.712, 8.785], [5.941, 8.342, 9.284], [6.418, 5.698, 6.684], [5.719, 9.681, 8.356], [1.718, 1.523, 9.684], [1.571, 0.414, 11.992], [4.353, 1.982, 8.363], [0.433, 1.247, 6.301], [5.031, 0.62, 6.254], [8.786, 10.09, 6.691], [8.872, 9.931, 12.476], [5.263, 8.466, 10.761], [3.844, 0.226, 10.788], [1.553, 7.498, 9.195], [9.752, 8.802, 6.428], [9.444, 0.815, 5.839], [1.853, 4.984, 5.862], [3.63, 3.761, 12.148], [10.157, 3.818, 11.025], [4.407, 9.489, 11.715], [0.868, 1.506, 14.261], [2.902, 2.518, 12.9], [6.316, 9.607, 13.892], [6.224, 2.874, 10.33], [0.121, 3.906, 9.432], [8.699, 10.322, 8.306], [7.531, 8.151, 9.426], [6.921, 5.47, 11.055], [4.638, 5.837, 14.624], [10.09, 7.782, 9.639], [0.473, 2.743, 11.874], [2.088, 3.343, 7.796], [-0.044, 5.239, 11.754], [8.957, 8.974, 9.479], [4.776, 3.057, 9.518], [5.466, 3.18, 15.16], [5.11, 4.05, 12.624], [5.295, 6.881, 6.827], [5.89, 0.213, 19.51], [7.85, 0.283, 23.144], [7.521, 9.033, 21.33], [5.338, 5.479, 18.95], [7.837, 0.846, 16.583], [0.718, 7.408, 19.404], [10.29, 0.288, 23.093], [4.993, 9.039, 21.134], [7.691, 4.52, 14.091], [2.373, 3.68, 17.851], [1.159, 3.783, 21.619], [2.599, 3.782, 23.146], [5.04, 7.288, 23.092], [8.995, 5.533, 22.719], [3.364, 1.774, 18.247], [7.849, 3.783, 23.148], [2.272, 2.033, 21.331], [10.182, 2.124, 18.98], [7.943, 7.9, 16.85], [3.938, 6.945, 18.568], [8.637, 4.724, 15.886], [9.011, 0.662, 18.294], [2.6, 0.282, 23.145], [9.247, 3.749, 18.32], [8.552, 9.549, 16.047], [0.917, 0.41, 19.484], [7.522, 2.034, 21.332], [3.744, 5.532, 22.72], [3.745, 9.032, 22.719], [6.409, 3.784, 21.62], [2.897, 7.509, 15.904], [10.241, 5.454, 18.895], [10.208, 9.262, 19.006], [2.272, 9.033, 21.331], [3.316, 4.128, 16.2], [6.267, 7.203, 19.563], [0.958, 2.123, 17.295], [1.006, 3.752, 19.518], [3.911, 4.055, 19.002], [6.363, 3.751, 19.491], [6.105, 1.574, 17.314], [3.306, 9.348, 18.342], [5.188, 2.116, 19.006], [1.158, 0.283, 21.62], [8.995, 2.034, 22.721], [10.29, 3.788, 23.089], [10.244, 2.04, 21.135], [8.608, 2.456, 15.808], [7.85, 7.283, 23.145], [1.159, 7.283, 21.617], [8.995, 9.033, 22.72], [2.599, 7.282, 23.143], [10.243, 9.042, 21.134], [10.243, 5.542, 21.134], [5.141, 8.857, 18.981], [3.296, 0.372, 15.832], [8.522, 8.476, 18.632], [2.214, 7.51, 17.714], [2.272, 5.532, 21.331], [2.241, 0.303, 17.354], [6.409, 7.283, 21.619], [6.024, 8.446, 17.206], [6.408, 0.282, 21.619], [5.649, 5.342, 16.874], [7.522, 5.532, 21.333], [10.29, 7.288, 23.09], [0.883, 9.129, 17.351], [3.744, 2.032, 22.721], [4.994, 2.039, 21.137], [5.039, 3.787, 23.092], [5.04, 0.285, 23.091], [4.993, 5.542, 21.136], [8.468, 6.79, 15.122], [1.388, 5.561, 17.739], [6.563, 6.257, 13.092], [6.468, 0.399, 14.91], [0.086, 2.59, 15.508], [7.618, 8.984, 13.092], [1.22, 7.02, 13.183], [4.87, 7.362, 16.035], [10.41, 4.514, 15.429], [3.117, 7.105, 13.976], [4.872, 1.407, 15.711], [9.984, 7.519, 14.122], [10.142, 9.125, 13.092], [8.896, 6.119, 17.539], [6.953, 2.516, 13.204], [2.663, 5.077, 12.423], [1.412, 8.913, 12.27]]}, "run_times": ["melt and quench of 2 cells with the learned potential PET-MAD, 64 runs (161 atoms): 1,964 to 5,217 s each on 4 vCPUs (AMD EPYC, Intel Xeon).", "r²SCAN relaxation, 127 runs (161 atoms): 102 to 968 s each on 16 vCPUs (AMD EPYC, Intel Xeon).", "HSE06 single point, 4 runs (161 atoms): 380 to 702 s each on 16 vCPUs (AMD EPYC, Intel Xeon)."]}